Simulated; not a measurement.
{"formula": "Ag2TiF6", "space_group": "P4_2/mnm", "property": "point defect", "of": {"defect": "Al on Ti's site"}, "method": {"name": "HSE06 supercell at one k-point, with the atoms held where r²SCAN left them after a search in PBEsol, and corrected for its size", "program": "VASP 6.6.1, with our DFT code for the band gap and the permittivities, and pydefect 0.10.1 for the correction", "known_error": "Only two deep acceptors' levels were checked, which were 0.06 and 0.13 eV deeper than measured; it binds localised holes less deeply than our study in r²SCAN, by up to 2 eV in the widest gaps."}, "notes": ["Charges from +1 to −1 were calculated, in a supercell of 72 atoms whose images lie 10.4 Å apart. There, at one mean-value k-point, away from Γ, VASP relaxed eight defect structures with PBEsol, and then, with r²SCAN, the best at each charge that the defect held. A relaxation stops, often at its first step in the second functional, once it is predicted to gain under 4 meV more in the first or 8 meV in the second, and that gain is counted. One that runs out of steps may have up to 50 meV left. The size correction (after Kumagai and Oba) uses a static permittivity of 7.8 to 8.9 by axis.", "The remaining notes are on the crystal's structure and ground state.", "r²SCAN puts Cu's and Ag's filled d levels too high, so such a compound's gap is typically 1 to 2 eV too narrow, and can close."], "caution": "Some of these results are doubtful; see the notes after them.", "structure": {"cell": {"a": 5.188, "c": 10.321}, "sites": [["Ag", "4e", 0, 0, 0.3406], ["Ti", "2a", 0, 0, 0], ["F", "4f", 0.2548, 0.2548, 0], ["F", "8j", 0.3226, 0.3226, 0.3683]], "relaxed_in": "r²SCAN", "starting_structure": "a calculated one from the Alexandria database"}, "values": {"stable_charges": null, "transition_levels": null}, "ground_state": {"method": "r²SCAN", "program": "our DFT code", "energy_above_hull_meV_per_atom": 11, "magnetic_order": "none"}, "notes_on_the_results": {"notes": ["VASP then ran HSE06 on three of the defect's structures and on the perfect cell, with the atoms held. Those are the states that were stable in r²SCAN or might become so, and the hybrid hasn't tested any other charge. The valence-band top is the perfect cell's highest level, moved by r²SCAN's step from its k-point to the true top, and the gap of 4.2 eV is HSE06's by our DFT code.", "Its levels in HSE06 aren't settled, since not every run finished soundly.", "Counting from the valence-band top, the study from r²SCAN's energies, in the same gap, has (0/−1) at 1.69 eV. That study's energy at a charge of 0 isn't plain r²SCAN's, whose self-interaction tends to spread a carrier. The trapped hole's energy is taken from its orbital, as calculated in the same structure without that carrier.", "These further numbers aren't settled. By HSE06's own states, at 0 and −1, (0/−1) lies 0.83 eV above the valence-band top.", "The remaining notes are on the crystal's structure and ground state.", "The crystal lies 11 meV per atom above another structure of this formula, one built by analogy with a form of Li₂HfF₆, in space group P-31m."]}, "run_times": {"this_property": ["Our DFT code, r²SCAN single point, 2 runs (18 atoms): 8 s (36 k-points) and 12 s (150 k-points) on 4 vCPUs (Intel Xeon).", "Our DFT code, HSE06 single point with band energies (18 atoms, 75 k-points, bands at 1 k-point): 80 s on 16 vCPUs (Intel Xeon).", "Our DFT code, r²SCAN single point with band energies (18 atoms, 64 k-points, bands at 4 k-points): 11 s on 4 vCPUs (Intel Xeon).", "Our DFT code, r²SCAN DFPT Γ-point phonons, permittivity and Born charges with their ground state (18 atoms, 64 k-points, further k-points of its own for the field's response): 52 s on 16 vCPUs (AMD EPYC).", "pydefect, finite-size charge corrections, 17 runs: 2 to 4 s each on 4 vCPUs (AMD EPYC), summing to 45 s.", "Its runs, timed or not, include those on the perfect crystal, and the semilocal search for the defect's structures."]}}